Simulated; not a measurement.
{"formula": "Zr4Ga5Al", "space_group": "P4/m", "property": "orbital make-up of the electronic states", "method": {"name": "r²SCAN, with Löwdin's projections of the states", "program": "our DFT code", "known_error": "In our tests on 61 crystals, our DFT code and VASP agreed within 0.05 eV on a centre and 1 point on a share nine times in ten, but another choice of orbitals often changes a share by 10 to 60% of itself, and typically moves a centre by 0.1 eV, or by 0.3 for an early metal's d and 0.7 for a metal's p."}, "notes": ["Our DFT code projects the states on free atoms' orbitals, made orthogonal by Löwdin's method, and our own script averages over energy, so counts and shares are approximate.", "A shell's centre is the mean energy of the middle 80% of its filled states, over all its element's atoms, and its marks are the means around their 10% and 90% points. Its count includes its share of the bonds, so a formally empty shell has one too.", "Energies are from the Fermi level, and states are counted down to −17 eV. A shell may have gaps between its marks, so its centre is a mean and needn't be a level. Weight in a distant band can pull a mark far out, and the centre too.", "Densities of states are of both spins, and are converged to about 5%, except beside narrow peaks and in dips. Those at the Fermi level are averaged over about 0.1 eV, so beside a steep edge they take in its tail.", "The rest of the states lies in shells that aren't named, such as most elements' outer s, or in no orbital, as between the atoms. Most metals' empty p shells aren't projected on, so their neighbours' counts and shares take in part of that weight."], "values": {"filled_shells": {"Zr 4d": {"electrons_per_atom": 3.2, "centre_eV": -1.9, "lower_mark_eV": -5.5, "upper_mark_eV": -0.4}, "Ga 4s": {"electrons_per_atom": 1.1, "centre_eV": -6.37, "lower_mark_eV": -8.8, "upper_mark_eV": -2.7}, "Ga 4p": {"electrons_per_atom": 2.1, "centre_eV": -2.87, "lower_mark_eV": -7.2, "upper_mark_eV": -0.8}, "Al 3p": {"electrons_per_atom": 2.2, "centre_eV": -2.89, "lower_mark_eV": -6.9, "upper_mark_eV": -0.9}}, "states_at_the_fermi_level_per_eV_per_atom": 0.49, "mean_states_per_eV_per_atom_in_ranges_from_the_fermi_level": {"−1.5 to 0 eV": 0.63, "−0.3 to 0 eV": 0.5, "0 to 0.3 eV": 0.38, "0 to 1.5 eV": 0.4}, "shares_at_the_fermi_level_percent": {"Zr 4d": 67, "Ga 4p": 21, "Al 3p": 4, "Ga 4s": 3, "the rest": 5}, "states_at_the_fermi_level_per_eV_per_atom_of_its_element": {"Zr 4d": 0.83, "Ga 4s": 0.032, "Ga 4p": 0.2, "Al 3p": 0.21}}, "structure": {"cell": {"a": 6.64, "c": 4.174}, "sites": [["Zr", "4j", 0.1937, 0.3645, 0], ["Ga", "1a", 0, 0, 0], ["Ga", "4k", 0.1062, 0.6749, 0.5], ["Al", "1d", 0.5, 0.5, 0.5]], "relaxed_in": "r²SCAN", "starting_structure": "a calculated one from the Open Quantum Materials Database"}, "ground_state": {"method": "r²SCAN", "program": "our DFT code", "energy_above_hull_meV_per_atom": 91, "magnetic_order": "none"}, "notes_on_the_results": {"notes": ["Within 1.5 eV of the Fermi level the density of states, per eV and atom and averaged over about 0.1 eV, is highest (0.84) at −1.40 eV. It stays above half of that from −2.73 to +0.08 eV, which reaches beyond those 1.5 eV. Within 1.5 eV of the Fermi level it is lowest (0.29) at +0.35 eV."]}, "run_times": {"this_property": ["Our DFT code, r²SCAN single point with density of states (10 atoms, 324 k-points, 1,600-point k-mesh for the density of states): 15 s on 16 vCPUs (AMD EPYC)."]}}